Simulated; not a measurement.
{"formula": "AgAsTeO6", "space_group": "P-31c", "property": "point defect", "of": {"defect": "Fe on Te's site"}, "method": {"name": "HSE06 supercell at one k-point, with the atoms held where r²SCAN left them after a search in PBEsol, and corrected for its size", "program": "VASP 6.6.1, with our DFT code for the band gap and the permittivities, and pydefect 0.10.1 for the correction", "known_error": "Twelve levels of V to Ni in five semiconductors, none an oxide or halide, lay 0.2 eV too near the valence band on average and up to 0.75."}, "notes": ["Charges from 0 to −4 were calculated, in a supercell of 72 atoms whose images lie 10.0 Å apart. There, at one mean-value k-point, away from Γ, VASP relaxed 23 defect structures with PBEsol, and then, with r²SCAN, the best at each charge that the defect held. A relaxation stops, often at its first step in the second functional, once it is predicted to gain under 4 meV more in the first or 8 meV in the second, and that gain is counted. One that runs out of steps may have up to 50 meV left. The size correction (after Kumagai and Oba) uses a static permittivity of 6.1 to 10.9 by axis.", "The remaining notes are on the crystal's structure and ground state.", "r²SCAN puts Cu's and Ag's filled d levels too high, so such a compound's gap is typically 0.8 to 1.5 eV too narrow, and can close."], "caution": "Some of these results are doubtful; see the notes after them.", "structure": {"cell": {"a": 5.023, "c": 10.606}, "sites": [["Ag", "2b", 0, 0, 0], ["As", "2c", "1/3", "2/3", 0.25], ["Te", "2d", "2/3", "1/3", 0.25], ["O", "12i", 0.0135, 0.3848, 0.1504]], "relaxed_in": "r²SCAN", "starting_structure": "a calculated one from the Alexandria database"}, "values": {"stable_charges": null, "transition_levels": null}, "ground_state": {"method": "r²SCAN", "program": "our DFT code", "energy_above_hull_meV_per_atom": 0, "magnetic_order": "none"}, "notes_on_the_results": {"notes": ["VASP then ran HSE06 on five of the defect's structures and on the perfect cell, with the atoms held. Those are the states that were stable in r²SCAN or might become so, with any other spin that lay lowest in PBEsol but that neither of the two could hold, and the hybrid hasn't tested any other charge. The valence-band top is the perfect cell's highest level, moved by r²SCAN's step from its k-point to the true top, and the gap of 2.1 eV is HSE06's by our DFT code. These values leave out spin–orbit coupling, which narrows the ground state's gap by 0.05 eV.", "Its levels in HSE06 aren't settled, since not every run finished soundly.", "Counting from the valence-band top, the study from r²SCAN's energies, in the same gap, has (0/−1) at 0.09 eV.", "These further numbers aren't settled. By HSE06's own states, at −1, −2 and −4, (−1/−2) lies 0.40 eV below the conduction-band bottom."]}, "run_times": {"this_property": ["Our DFT code, r²SCAN single point (18 atoms, 48 k-points): 11 s on 4 vCPUs (Intel Xeon).", "Our DFT code, HSE06 single point with band energies (18 atoms, 75 k-points, bands at 3 k-points): 97 s on 16 vCPUs (Intel Xeon).", "Our DFT code, r²SCAN single point with band energies (18 atoms, 108 k-points, bands at 4 k-points): 17 s on 4 vCPUs (Intel Xeon).", "Our DFT code, r²SCAN DFPT Γ-point phonons, permittivity and Born charges with their ground state (18 atoms, 108 k-points, further k-points of its own for the field's response): 1.8 min on 16 vCPUs (Intel Xeon).", "pydefect, finite-size charge corrections, 28 runs: 1 to 3 s each on 4 vCPUs, summing to 56 s.", "Its runs, timed or not, include those on the perfect crystal, and the semilocal search for the defect's structures."]}}